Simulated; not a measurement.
{"formula": "Cu3Au13", "space_group": "Amm2", "property": "Bader charges", "method": {"name": "r²SCAN, with Bader's analysis of the density", "program": "our DFT code", "known_error": "In our tests on over 100 crystals, our DFT code's and VASP's mean charges of an element differed by 0.01 e in the median, and by about 0.3 e at most, in perchlorates, where our DFT code's match a calculation with all the electrons."}, "notes": ["Sites are numbered by element in the order of the structure's list, and are given only where an element's atoms differ by 0.05 e or more.", "A Bader charge is not an oxidation state: in a salt it's usually smaller, and in an alloy it also counts how the atoms share the space.", "Our own script averages the atoms' charges, and gives any maximum of the density on a bond between two like atoms of a non-metal or metalloid to those atoms.", "Electrons between the atoms, as in an electride, count as an atom's unless the density has a maximum there.", "The values leave out spin–orbit coupling."], "structure": {"cell": {"a": 7.916, "b": 8.095, "c": 8.251}, "sites": [["Cu", "2a", 0, 0, 0], ["Cu", "4c", 0.2529, 0, 0.2483], ["Au", "2a", 0, 0, 0.4948], ["Au", "2b", 0.5, 0, 0.0063], ["Au", "2b", 0.5, 0, 0.4956], ["Au", "4c", 0.2396, 0, 0.7527], ["Au", "4d", 0, 0.2285, 0.2438], ["Au", "4e", 0.5, 0.2441, 0.2508], ["Au", "8f", 0.2446, 0.2433, 0.9997]], "relaxed_in": "r²SCAN", "starting_structure": "a calculated one from the Alexandria database"}, "values": {"mean_charges_e": {"Cu": 0.41, "Au": -0.09}, "charges_of_unlike_sites_e": {"Au1": -0.06, "Au2": -0.07, "Au3": -0.09, "Au4": -0.06, "Au5": -0.15, "Au6": -0.08, "Au7": -0.1}, "mean_basin_volumes_Å3": {"Cu": 11.6, "Au": 17.7}}, "ground_state": {"method": "r²SCAN", "program": "our DFT code", "energy_above_hull_meV_per_atom": 19, "magnetic_order": "none"}, "run_times": {"this_property": ["Our DFT code, r²SCAN single point with Bader charges (16 atoms, 360 k-points): 50 s on 16 vCPUs (Intel Xeon)."]}}